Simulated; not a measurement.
{"formula": "FeGa3", "space_group": "P4_2/mnm", "property": "sound speeds, the Debye temperature, and rough estimates of the thermal conductivity", "method": {"name": "Christoffel's equation for sound, starting from the crystal as relaxed in r²SCAN+D4", "program": "dft", "run_in": "r²SCAN+D4", "by_quantity": ["Debye temperature, longitudinal speed of sound, transverse speed of sound: r²SCAN+D4, from the elastic constants"], "in_general": "The elastic constants, from strained cells in the ground state's own method, give the speeds and the Debye temperature. Cahill's model gives the conductivity of a glass, and Slack's formula a rough one for the crystal, with no scattering calculated and the anharmonicity guessed from Poisson's ratio. In our test on 51 measured crystals, with r²SCAN's elastic constants, Slack's was typically off by a factor of 2.6, either way. The ground state's own program gives the stresses. Our own scripts fit the elastic constants to them, and apply the published formulas."}, "values": {"longitudinal_sound_speed_of_a_polycrystal_in_km/s": 5.61, "shear_sound_speed_of_a_polycrystal_in_km/s": 3.29, "Debye_mean_of_the_sound_speeds_in_km/s": 3.63, "highest_sound_speed_in_any_direction_in_km/s": 5.88, "lowest_sound_speed_in_any_direction_in_km/s": 2.72, "acoustic_impedance_of_a_polycrystal_in_MRayl": 40.2, "Debye_temperature_from_the_elastic_constants_in_K": 434, "least_lattice_thermal_conductivity_at_300_K_by_Cahill's_model_in_W/(m_K)": 0.97, "lattice_thermal_conductivity_at_300_K_by_Slack's_formula_in_W/(m_K)": 10.9}, "structure": {"cell": {"a": 6.164, "c": 6.46}, "sites": [["Fe", "4f", 0.1567, 0.1567, 0], ["Ga", "4c", 0, 0.5, 0], ["Ga", "8j", 0.3447, 0.3447, 0.2633]], "relaxed_in": "r²SCAN+D4", "starting_structure": "a measured one from the Crystallography Open Database"}, "notes_on_the_results": {"notes": ["Sound, from the elastic constants by the DFT code's r²SCAN+D4: in a polycrystal 5.61 km/s lengthwise and 3.29 in shear, from a bulk modulus of 122 GPa, a shear modulus of 77.5 GPa and a density of 7.17 g/cm³. Its acoustic impedance is 40.2 MRayl.", "The three waves' speeds in km/s are 5.62, 3.60 and 3.57 along a; 4.80, 3.60 and 3.60 along c. Over all directions they range from 2.72 to 5.88.", "Debye temperature: 434 K, from a mean speed of 3.63 km/s, which is over the single crystal's directions and weights the slowest waves most.", "Cahill's model gives 0.97 W/(m K) at 300 K for the conductivity that its lattice would have as a glass, which is roughly the least that it could have.", "Slack's formula gives 11 W/(m K) at 300 K, for 16 atoms in the primitive cell and a Grüneisen parameter of 1.45, which is only guessed from Poisson's ratio, 0.24. No scattering of phonons was calculated.", "A scan of these strained cells with the program dftd4 found no sharp step in D4."]}, "run_times": {"this_calculation": ["r²SCAN+D4 relaxation in a fixed cell for the elastic constants, 5 runs (16 atoms, 200 k-points): from 20 s (1 step) to 81 s (4 steps) on 16 vCPUs, summing to 3.6 min.", "dftd4, D4 dispersion coefficients under strain (16 atoms): 1 s on 4 vCPUs (Intel Xeon).", "Together these used 58 vCPU-minutes."]}}